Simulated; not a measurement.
{"material": "amorphous SiO₂/largely crystalline HfO₂ with an oxide layer of Cs", "family": "dipole layers between amorphous silica and largely crystalline hafnia", "design": {"dopant": "Cs", "codopant": null, "share": 50}, "added_cations_1e14_per_cm2": {"Cs": 7.26}, "method": "Learned potentials made this structure. NEP89 quenched the two films, and PET-MAD relaxed them, and then, with every mass set to 25 u, melted the middle of the stack at 5000 K, held it at 3200 K for 4.5 ps, cooled it to 1400 K in 9 ps and then to 100 K, and relaxed it. r²SCAN at 500 eV (PAW, Γ point, dipole correction) then relaxed it for up to 12 steps, towards 0.12 eV/Å. Atoms tagged 0 stayed where the potentials put them, and those tagged 2 moved as one body. The undoped stacks' and crystalline oxides' values were calculated beforehand in the DFT code, with the same PAW files. A threshold shift is the vacuum step of a blank, which is the same stack with a layer of HfO₂, less this stack's.", "check_against_measurements": "This method missed its check: for six elements, differences between mean shifts were 0.32 V off, where 0.25 was allowed and predicting no change gives 0.44. That supports a large change's direction, and not its size. The other quantities are unchecked. No measured shift was compared for Cs.", "limits": "There is no silicon channel, gate metal or fixed charge, and the layer was put at the interface by hand. The potentials have no explicit long-range electrostatics. PET-MAD's energies favour large dipoles more than r²SCAN's do, so it probably exaggerates differences between layers. The slab's free faces can set its gap. The melt's height is fixed by an assumed volume for each oxide, which the added thickness mostly repeats.", "note": "This is one small glass. Its step scatters from glass to glass by 0.6 to 1.2 V, depending on the layer, so only the mean of many is a prediction. A state's shares are as the DFT code divides it among the atoms, and another division would give other shares.", "zero_of_the_shifts": "The blank only adds HfO₂ to HfO₂, which should shift nothing, yet its vacuum step lies 0.26 ± 0.05 V from that of the stack with no layer, for an unknown cause. So the zero of these shifts is unsure by about that much, and those from the blank were mostly more negative than the measured ones.", "threshold_shift_of_all_cells_V": {"mean": -2.41, "standard_error": 0.131, "cells": 118, "mean_from_the_stack_with_no_layer": -2.133}, "r2SCAN": {"vacuum_step_hafnia_less_silica_eV": 1.266, "slab_gap_eV": 2.407, "highest_filled_state_shares": {"O": 0.95, "Si": 0.0, "Hf": 0.05, "Cs": 0.0}, "lowest_empty_state_shares": {"O": 0.63, "Si": 0.26, "Hf": 0.0, "Cs": 0.11}, "threshold_shift_V": -2.941, "largest_force_left_eV_per_angstrom": 0.107, "dopants": {"Cs": {"effective_coordination_number": 4.78, "oxygen_bond_angstrom": 3.003, "share_of_its_oxygens_on_Si": 0.42, "share_of_its_oxygens_on_Hf": 0.62}}, "Si_O_Si_bridges": 46, "oxygens_on_one_Si": 4, "O_O_bonds": 0}, "structure_from_the_learned_potentials": {"cell_angstrom": [10.5, 10.5, 31.0], "elements": "O O O Si O O O Si Si Si O O O O Si O O O O O O O O O O Si Si O O O Si Si O Si O O Si O O O Si Si Si O Si O O Si O O O O O O O O Si O Si O O Si Si O Si O Si Si O Si O O O Hf O O Hf O O Hf O O O Hf O O Hf Hf Hf O O Hf Hf O O O Hf Hf O O O O O O O Hf O Hf Hf Hf O O O O O O O Hf O O Hf O O Hf O Hf O O O Hf Hf O Hf O O O O O O O O Hf Hf O O Cs O Cs O Cs O Cs Cs Cs Cs Cs", "tags": "100111011010110110000010100110101110001000001010011100100010110000110111221221111112122221112211212222122111121212221111221121111111212112222121111111111111", "positions_angstrom": [[7.982, 10.184, 12.276], [8.244, 7.063, 5.415], [1.873, 1.411, 7.234], [2.958, 0.422, 15.432], [3.374, 5.86, 12.76], [2.321, 6.271, 10.42], [1.326, 9.439, 7.503], [6.502, 6.179, 11.019], [10.139, 2.538, 9.884], [7.905, 9.722, 8.71], [7.687, 2.496, 12.38], [9.821, 8.393, 6.693], [6.895, 7.666, 11.715], [1.382, 0.511, 14.806], [4.308, 3.884, 6.623], [1.14, 0.339, 12.185], [5.914, 3.021, 10.262], [9.495, 9.501, 9.04], [7.973, 9.884, 5.499], [5.726, 4.216, 5.9], [7.394, 2.097, 5.767], [3.8, 10.243, 7.728], [9.643, 1.223, 13.509], [7.485, 3.846, 7.816], [7.492, 5.852, 9.753], [7.238, 3.66, 6.203], [0.405, 1.994, 6.983], [1.239, 2.845, 13.51], [6.55, 4.837, 12.052], [1.698, 5.361, 7.97], [4.518, 0.806, 12.624], [2.68, 9.256, 8.351], [3.629, 4.06, 10.744], [1.987, 0.78, 10.854], [9.273, 1.491, 10.773], [7.784, 0.582, 7.829], [1.443, 4.853, 6.439], [3.001, 4.612, 5.929], [5.268, 2.292, 12.755], [8.394, 4.509, 5.425], [8.338, 4.94, 8.674], [3.43, 1.327, 7.624], [1.965, 6.646, 8.909], [0.536, 7.417, 8.966], [6.792, 9.333, 11.536], [4.382, 4.26, 8.227], [9.404, 4.055, 9.77], [0.031, 8.687, 8.096], [7.431, 8.528, 7.672], [1.196, 2.169, 10.348], [3.441, 1.11, 11.48], [5.447, 10.023, 12.131], [0.649, 3.451, 6.346], [0.347, 5.81, 5.636], [6.921, 9.675, 9.968], [4.195, 2.248, 6.536], [9.213, 5.822, 5.951], [9.158, 5.789, 7.578], [6.321, 3.187, 11.835], [9.852, 1.128, 6.103], [3.869, 0.283, 13.993], [0.817, 1.334, 13.508], [8.248, 0.815, 6.275], [3.086, 7.684, 8.29], [8.273, 8.459, 6.256], [10.147, 2.132, 8.379], [3.599, 5.627, 11.234], [4.437, 3.312, 9.563], [3.798, 1.894, 9.096], [8.652, 1.178, 12.234], [2.222, 9.989, 9.829], [4.96, 6.315, 10.585], [9.175, 1.108, 23.31], [5.251, 9.945, 24.01], [9.906, 4.645, 19.107], [3.977, 2.802, 25.208], [5.45, 6.265, 23.698], [2.378, 7.849, 19.261], [9.491, 8.031, 22.821], [5.893, 6.018, 19.56], [4.683, 4.474, 19.355], [7.971, 2.519, 20.504], [7.664, 5.586, 20.469], [2.87, 7.828, 24.954], [10.069, 5.917, 21.59], [1.083, 4.478, 23.515], [5.344, 2.732, 23.668], [7.804, 1.065, 24.846], [0.413, 6.474, 23.498], [1.852, 7.116, 21.848], [2.664, 9.982, 21.189], [4.311, 0.805, 21.216], [2.63, 4.481, 24.817], [3.431, 9.783, 25.403], [8.968, 3.924, 23.037], [7.19, 7.07, 22.637], [0.012, 2.676, 23.774], [1.295, 0.875, 20.356], [6.05, 8.214, 24.499], [6.899, 6.053, 25.195], [3.837, 4.385, 23.172], [6.365, 4.451, 23.291], [4.793, 0.119, 19.386], [8.764, 9.586, 24.808], [1.176, 8.423, 24.045], [1.053, 6.482, 20.15], [2.82, 2.182, 20.654], [8.708, 0.723, 20.248], [9.277, 3.928, 20.975], [8.025, 7.687, 24.369], [10.349, 10.211, 21.283], [9.173, 2.735, 25.327], [9.855, 7.4, 19.426], [1.5, 2.811, 25.38], [1.601, 6.236, 25.259], [1.154, 0.819, 23.839], [5.111, 9.545, 21.908], [8.469, 7.451, 21.051], [0.17, 2.548, 21.534], [4.729, 6.114, 21.45], [10.262, 9.915, 23.246], [3.904, 7.855, 23.296], [2.915, 9.49, 16.21], [8.703, 6.021, 18.235], [6.188, 0.122, 25.585], [6.44, 9.346, 19.027], [7.386, 7.567, 18.926], [2.135, 0.203, 18.638], [5.381, 9.13, 17.352], [3.628, 8.105, 21.27], [3.728, 4.155, 21.065], [2.07, 4.824, 20.197], [7.937, 4.379, 24.693], [7.789, 9.386, 20.801], [6.468, 1.004, 23.281], [4.883, 7.913, 19.621], [10.247, 1.23, 19.118], [6.698, 2.818, 25.176], [9.329, 6.111, 24.705], [3.854, 1.006, 23.332], [4.056, 6.093, 25.217], [3.483, 9.327, 18.23], [2.73, 1.201, 24.978], [5.12, 2.634, 21.57], [9.312, 6.24, 16.431], [1.748, 3.238, 17.889], [6.836, 5.297, 17.84], [2.073, 8.252, 13.558], [7.732, 0.273, 18.547], [10.279, 9.433, 17.189], [3.473, 1.685, 16.189], [5.941, 2.444, 17.881], [3.862, 4.071, 14.844], [6.639, 7.435, 15.481], [0.158, 5.142, 12.382], [9.094, 3.404, 15.818]]}, "structure_after_r2SCAN": {"cell_angstrom": [10.5, 10.5, 31.0], "elements": "O O O Si O O O Si Si Si O O O O Si O O O O O O O O O O Si Si O O O Si Si O Si O O Si O O O Si Si Si O Si O O Si O O O O O O O O Si O Si O O Si Si O Si O Si Si O Si O O O Hf O O Hf O O Hf O O O Hf O O Hf Hf Hf O O Hf Hf O O O Hf Hf O O O O O O O Hf O Hf Hf Hf O O O O O O O Hf O O Hf O O Hf O Hf O O O Hf Hf O Hf O O O O O O O O Hf Hf O O Cs O Cs O Cs O Cs Cs Cs Cs Cs", "tags": "100111011010110110000010100110101110001000001010011100100010110000110111221221111112122221112211212222122111121212221111221121111111212112222121111111111111", "positions_angstrom": [[8.001, 10.175, 12.228], [8.244, 7.063, 5.415], [1.873, 1.411, 7.234], [2.916, 0.328, 15.327], [3.553, 5.986, 12.729], [2.337, 6.281, 10.408], [1.326, 9.439, 7.503], [6.491, 6.177, 10.981], [10.15, 2.573, 9.886], [7.905, 9.722, 8.71], [7.664, 2.486, 12.34], [9.821, 8.393, 6.693], [6.889, 7.664, 11.675], [1.331, 0.462, 14.735], [4.308, 3.884, 6.623], [1.1, 0.335, 12.128], [5.903, 3.012, 10.24], [9.495, 9.501, 9.04], [7.973, 9.884, 5.499], [5.726, 4.216, 5.9], [7.394, 2.097, 5.767], [3.8, 10.243, 7.728], [9.621, 1.236, 13.487], [7.485, 3.846, 7.816], [7.496, 5.867, 9.722], [7.238, 3.66, 6.203], [0.405, 1.994, 6.983], [1.245, 2.828, 13.434], [6.537, 4.832, 12.013], [1.698, 5.361, 7.97], [4.496, 0.78, 12.578], [2.68, 9.256, 8.351], [3.63, 4.074, 10.756], [1.971, 0.792, 10.831], [9.286, 1.515, 10.759], [7.784, 0.582, 7.829], [1.443, 4.853, 6.439], [3.001, 4.612, 5.929], [5.25, 2.266, 12.724], [8.394, 4.509, 5.425], [8.338, 4.94, 8.674], [3.43, 1.327, 7.624], [1.965, 6.646, 8.909], [0.536, 7.417, 8.966], [6.793, 9.329, 11.518], [4.382, 4.26, 8.227], [9.396, 4.067, 9.732], [0.031, 8.687, 8.096], [7.431, 8.528, 7.672], [1.211, 2.18, 10.304], [3.43, 1.113, 11.433], [5.452, 10.031, 12.073], [0.649, 3.451, 6.346], [0.347, 5.81, 5.636], [6.915, 9.678, 9.948], [4.195, 2.248, 6.536], [9.213, 5.822, 5.951], [9.158, 5.789, 7.578], [6.298, 3.176, 11.818], [9.852, 1.128, 6.103], [3.803, 0.194, 13.885], [0.795, 1.329, 13.461], [8.248, 0.815, 6.275], [3.086, 7.684, 8.29], [8.273, 8.459, 6.256], [10.147, 2.132, 8.379], [3.626, 5.662, 11.211], [4.423, 3.319, 9.576], [3.798, 1.894, 9.096], [8.645, 1.185, 12.208], [2.213, 9.992, 9.808], [4.976, 6.297, 10.468], [9.188, 1.067, 23.108], [5.264, 9.904, 23.809], [9.803, 4.448, 18.821], [3.99, 2.761, 25.006], [5.464, 6.224, 23.496], [2.386, 7.785, 19.026], [9.503, 7.99, 22.608], [5.884, 5.986, 19.338], [4.614, 4.486, 19.133], [7.988, 2.443, 20.257], [7.661, 5.546, 20.23], [2.884, 7.787, 24.753], [10.076, 5.865, 21.369], [1.096, 4.437, 23.313], [5.358, 2.691, 23.466], [7.818, 1.024, 24.644], [0.426, 6.433, 23.296], [1.861, 7.116, 21.645], [2.699, 9.936, 20.933], [4.342, 0.771, 21.023], [2.644, 4.44, 24.616], [3.445, 9.742, 25.201], [8.983, 3.871, 22.817], [7.208, 7.011, 22.427], [0.025, 2.635, 23.573], [1.334, 0.829, 20.144], [6.063, 8.172, 24.298], [6.912, 6.012, 24.994], [3.85, 4.344, 22.97], [6.378, 4.41, 23.089], [4.858, 0.077, 19.203], [8.778, 9.545, 24.606], [1.189, 8.382, 23.843], [1.085, 6.466, 19.965], [2.846, 2.152, 20.425], [8.744, 0.65, 20.065], [9.278, 3.857, 20.764], [8.039, 7.646, 24.168], [10.384, 10.16, 21.077], [9.186, 2.694, 25.126], [9.843, 7.253, 19.181], [1.513, 2.77, 25.178], [1.614, 6.196, 25.057], [1.168, 0.778, 23.638], [5.124, 9.501, 21.703], [8.497, 7.36, 20.866], [0.168, 2.475, 21.288], [4.741, 6.085, 21.227], [10.275, 9.874, 23.045], [3.917, 7.814, 23.095], [2.872, 9.378, 16.054], [8.676, 5.896, 17.98], [6.201, 0.081, 25.384], [6.486, 9.295, 18.772], [7.357, 7.492, 18.589], [2.172, 0.192, 18.406], [5.384, 9.152, 17.109], [3.671, 8.061, 21.085], [3.73, 4.118, 20.879], [2.041, 4.787, 20.036], [7.95, 4.338, 24.491], [7.825, 9.299, 20.53], [6.481, 0.963, 23.08], [4.901, 7.901, 19.39], [10.266, 1.13, 18.891], [6.711, 2.777, 24.974], [9.342, 6.07, 24.504], [3.867, 0.965, 23.13], [4.069, 6.052, 25.015], [3.519, 9.3, 18.066], [2.743, 1.16, 24.777], [5.13, 2.61, 21.35], [9.306, 6.159, 16.178], [1.848, 3.288, 17.733], [6.803, 5.191, 17.619], [1.836, 8.132, 13.429], [7.77, 0.252, 18.317], [10.369, 9.184, 17.073], [3.449, 1.6, 16.055], [5.715, 2.386, 17.714], [3.685, 4.021, 14.681], [6.38, 7.236, 15.37], [-0.702, 4.927, 13.578], [9.08, 2.318, 16.685]]}, "run_times": ["melt and quench of 2 cells with the learned potential PET-MAD, 64 runs (156 atoms): 2,062 to 5,764 s each on 4 vCPUs (AMD EPYC, Intel Xeon).", "r²SCAN relaxation, 125 runs (156 atoms): 145 to 1,074 s each on 16 vCPUs (AMD EPYC, Intel Xeon).", "HSE06 single point, 4 runs (156 atoms): 440 to 993 s each on 16 vCPUs (AMD EPYC, Intel Xeon)."]}